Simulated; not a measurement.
{"formula": "C5H9LiO2", "space_group": "P2_1/c", "property": "spin–orbit splittings at the band edges", "method": {"name": "r²SCAN with spin–orbit coupling", "program": "dft", "known_error": "In our tests on 11 semiconductors with no atom heavier than tellurium, r²SCAN's split-off energies were typically 5% under the measured ones (in Carrier and Wei, arXiv:cond-mat/0403409), while its gaps are usually too narrow, and its spin splittings have had only one test against measurement (Sakano et al., arXiv:1205.3005)."}, "notes": ["The bands, and so the gap, were made self-consistent with spin–orbit coupling, with no atom moved.", "The crystal has an inversion, which with time reversal keeps every level twofold, so no band's spins are split.", "Coordinates of k are in the reciprocal axes of the conventional cell.", "The remaining notes are on the crystal's structure and ground state.", "The gap in r²SCAN+rVV10 is typically 20 to 30% too narrow, by our tests."], "values": {"r²SCAN_gap_without_the_coupling_eV": 5.72, "r²SCAN_gap_with_the_coupling_eV": 5.72, "valence_top_at": "zone-boundary point k = (0.5, 0, 0)", "conduction_bottom_at": "zone-boundary point k = (0.5, 0, 0)", "valence_spin_splitting_meV": 0, "valence_spin_splitting_coefficient_α_eV_Å": 0, "conduction_spin_splitting_meV": 0, "conduction_spin_splitting_coefficient_α_eV_Å": 0}, "structure": {"cell": {"a": 14.182, "b": 4.891, "c": 8.311, "beta": 96.84}, "sites": [["Li", "4e", 0.0036, 0.0998, 0.1459], ["H", "4e", 0.1488, 0.1551, 0.4063], ["H", "4e", 0.214, 0.196, 0.5954], ["H", "4e", 0.2235, 0.7984, 0.8695], ["H", "4e", 0.2825, 0.7142, 0.566], ["H", "4e", 0.3143, 0.1056, 0.291], ["H", "4e", 0.3687, 0.1414, 0.4902], ["H", "4e", 0.3898, 0.6336, 0.2802], ["H", "4e", 0.4481, 0.6897, 0.4769], ["H", "4e", 0.4754, 0.6034, 0.8143], ["C", "4e", 0.1027, 0.5948, 0.0889], ["C", "4e", 0.182, 0.0401, 0.5118], ["C", "4e", 0.2563, 0.6573, 0.9621], ["C", "4e", 0.3397, -0.0106, 0.4005], ["C", "4e", 0.4178, 0.7077, 0.8657], ["O", "4e", 0.0584, 0.047, 0.6832], ["O", "4e", 0.083, 0.6587, 0.5561]], "relaxed_in": "r²SCAN+rVV10", "starting_structure": "a measured one from the Crystallography Open Database"}, "ground_state": {"method": "r²SCAN+rVV10", "program": "dft", "energy_above_hull_meV_per_atom": 51, "magnetic_order": "none"}, "notes_on_the_results": {"notes": ["Without the coupling, neither edge is a threefold level that lies clear of the other bands, so no split-off energy is given.", "The remaining notes are on the crystal's structure and ground state.", "Its volume ends 9% smaller and its cell's c ends 6% shorter than in the measured structure from which it began. The calculation leaves out thermal and zero-point expansion."]}, "run_times": {"this_property": ["r²SCAN single point, 2 runs (68 atoms): 9 s (18 k-points) and 15 s (80 k-points) on 16 vCPUs (AMD EPYC).", "r²SCAN single point with band energies, 2 runs (68 atoms, 18 k-points): 7 s (bands at 5 k-points) and 17 s (bands at 54 k-points) on 16 vCPUs (AMD EPYC).", "r²SCAN+SOC single point with band energies (68 atoms, 18 k-points, with a search for the band edges over many further k-points): 26 s on 16 vCPUs (AMD EPYC).", "Together these used 20 vCPU-minutes."]}}